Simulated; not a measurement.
{"step": "Si2H6* + I* → SiH3SiH2* + HI*", "face": "HfSi(210)", "about": "Part of a network of reactions for the thermal atomic layer deposition of HfSi on itself. The slab was cut from the crystal at rev-vdW-DF2's lattice (a = 6.878, b = 3.778, c = 5.234 Å), and is 6.0 Å thick, with its lowest 42% of atoms held and Si outermost. In rev-vdW-DF2 it had the lowest surface energy of 39 endings of 9 low-index faces that aren't polar, each in its smallest cell, at chemical potentials midway between those of the film's equilibria with its two neighbouring solids. In rev-vdW-DF2's tests of this slab with Cl, CO and an adatom, a finer k-mesh than the energies' moved an energy of adsorption by up to 0.004 eV (0.2%), a wider cell (where the site was the same) by 0.009 eV (0.5%), and more held layers by 0.07 eV (4.1%), where the percentages are of those energies' mean size.", "method": "Plane-wave PAW DFT in our DFT code. rev-vdW-DF2 made the structures and vibrations, from starts that learned potentials proposed, and r²SCAN+rVV10, optB88-vdW and RPBE are single points on those structures. optB88-vdW is close kin to rev-vdW-DF2, so their agreement shows little, and RPBE has no dispersion, so it binds large fragments too weakly. A star marks what is adsorbed. Each fragment is alone in its cell on a clean face, where a film that grows is crowded and rough. Energies are electronic, with no zero-point energy unless they say so. The slab is Hf24Si24, with its lowest 20 atoms held, in a cell of 1.07 nm² by 22.5 Å, with a dipole correction. Its k-mesh is 2×2 shifted for structures and 3×3 for energies, which are extrapolated from a Gaussian smearing of 0.2 eV. Each energy had a search for lower electronic states. rev-vdW-DF2's also tested for a magnet, and the other methods have spin only where it found one. Wavenumbers are with the slab held still, so by the reduced mass the stretch of a bond to one of its atoms is too low, by up to about half where that atom is much the lighter. Reactants and products are each at their lowest found, and apart, from runs that aren't among those timed here. For a metal complex that any cycle doses, a whole silane, H2, O2, O3 and N2O, that is only among the forms in which it lands from the gas. Atoms count as bonded within 1.22 times the sum of their covalent radii plus 0.1 Å, and hollows of different stacking aren't told apart.", "search": "The learned potential PET-MAD began 36 scans and 80 guesses with the bonds half made, and refined the lowest, which it also tried at 24 other places. Another learned potential climbed from 32 copies of the lowest tops. A second search began from a low pose of Si2H6* that DFT had relaxed. DFT tried 2 of the lowest paths, and a lower one may exist. Moves between sites and conformers are taken to be faster than the step. One calculator jumped between all these structures, which is the likely cause of any warning on its trajectory's energy.", "known_errors": ["Against 15 barriers of small molecules on Ru, Rh, Ir and NiAl, derived from measurements (three are those of functionals that match molecular beams, one of them RPBE), the mean absolute error was 0.41 eV (46% of the mean size) in rev-vdW-DF2, 0.50 (55%) in r²SCAN+rVV10, 0.35 (39%) in optB88-vdW and 0.16 (18%) in RPBE. On average rev-vdW-DF2 put the 7 from the gas 0.56 eV (77%) too low, the 5 splittings on the surface 0.29 eV (31%) too low and the 3 recombinations 0.28 eV (22%) too high. In rev-vdW-DF2, 29 differences between them of over 0.2 eV (0.87 on average) were 58% off, and 86% had the right sign. So rev-vdW-DF2 missed our pass mark (0.2 eV and 25%, with differences under 50% off and 85% right in sign). RPBE met it. Trends between faces are barely tested. No measured case had a halogen, a precursor or a large ligand, or was on Mo or a silicide.", "A random 162 steps were searched again on PET-MAD alone, about three times as hard and from another seed. In rev-vdW-DF2 its top was over 0.1 eV lower (about 14% of a typical barrier) in 24, and that much higher in 11. Only 10 of the lower ones were converged saddles that lead to the products, and those were at most 0.5 eV lower.", "As a test of the program alone, VASP made r²SCAN+rVV10 single points on the same structures for 1099 steps of smaller fragments without spin. Its barriers differed from our DFT code's by a mean 0.004 eV (0.6% of their mean size), and by at most 0.03."], "outcome": "The top is a saddle that was converged on DFT's forces, with a negative curvature along its mode. DFT relaxations from its two sides gave the structures before and after it. Those could stop at 0.05 eV/Å, so either may be a shelf and no true minimum.", "top_above_the_reactants_eV": {"rev-vdW-DF2": 1.79, "r²SCAN+rVV10": 1.95, "optB88-vdW": 1.77, "RPBE": 1.8, "range": "0.18 eV, 10% of their mean size (0.18 eV without RPBE)"}, "reaction_energy_eV": {"rev-vdW-DF2": 1.09, "r²SCAN+rVV10": 1.11, "optB88-vdW": 1.19, "RPBE": 1.1, "range": "0.10 eV, 9% of their mean size (0.10 eV without RPBE)", "signs": "agree"}, "rates": {"about": "By transition-state theory, at kT/h over the highest in free energy of the top and the two sides, with no tunnelling, diffusion or count of equivalent paths. Where two fragments meet, a constant is per site, and is to be multiplied by both coverages. The adsorbate's atoms vibrate harmonically on a rigid slab, with imaginary modes and those under 50 cm⁻¹ raised to that, which understates the entropy of what is loosely bound.", "°C": [200, 300, 400], "forward": {"rev-vdW-DF2_zero_point_change_to_the_top_eV": -0.12, "rev-vdW-DF2_prefactor_over_the_top_at_300_°C_per_s": "5.9e+13", "log10_rate_constant_per_s": {"rev-vdW-DF2": [-4.2, -1.0, 1.3], "r²SCAN+rVV10": [-5.9, -2.4, 0.1], "optB88-vdW": [-4.0, -0.8, 1.5], "RPBE": [-4.3, -1.0, 1.3], "range": [1.9, 1.6, 1.4], "range_without_RPBE": [1.9, 1.6, 1.4]}}, "backward": {"rev-vdW-DF2_zero_point_change_to_the_top_eV": -0.06, "rev-vdW-DF2_prefactor_over_the_top_at_300_°C_per_s": "3.9e+13", "log10_rate_constant_per_s": {"rev-vdW-DF2": [6.6, 7.9, 8.8], "r²SCAN+rVV10": [5.2, 6.7, 7.8], "optB88-vdW": [7.9, 9.0, 9.7], "RPBE": [6.6, 7.9, 8.8], "range": [2.7, 2.3, 1.9], "range_without_RPBE": [2.7, 2.3, 1.9]}}}, "in_rev-vdW-DF2": {"apart": {"Si2H6*": "Si to 2 Hf (×2); H to 1 Hf (×2)", "I*": "I to 1 Hf", "HI*": "I to 1 Hf", "SiH3SiH2*": "Si to 2 Hf and 1 Si; H to 1 Hf (×2); Si to 2 Hf"}, "along_the_path": {"before": {"eV_against_the_top_on_the_structures_mesh": -1.45, "parting_Si5–H6_Å": 1.65, "forming_H6–I9_Å": 3.3, "bonded": "H to 1 Hf (×3); Si to 2 Hf; I to 1 Hf"}, "top": {"eV_against_the_top_on_the_structures_mesh": 0.0, "parting_Si5–H6_Å": 2.55, "forming_H6–I9_Å": 1.68, "bonded": "Si to 1 Hf; H to 1 Hf (×2); Si to 2 Hf; I to 1 Hf"}, "after": {"eV_against_the_top_on_the_structures_mesh": -0.07, "parting_Si5–H6_Å": 3.7, "forming_H6–I9_Å": 1.66, "bonded": "Si to 1 Hf; H to 1 Hf (×2); Si to 2 Hf; I to 1 Hf"}}, "at_the_top": {"bonds_to_the_slab_Å": {"Si1–Hf(s)": [3.33], "H4–Hf(s)": [2.09], "Si5–Hf(s)": [2.74, 2.92], "H8–Hf(s)": [2.1], "I9–Hf(s)": [3.04]}, "own_bonds_Å": {"Si1–H2": 1.5, "Si1–H3": 1.5, "Si1–H4": 1.55, "Si1–Si5": 2.37, "Si5–H7": 1.52, "Si5–H8": 1.6, "H6–I9": 1.68}, "bader_charge_e": -0.67, "bader_charges_e": {"Si1": 1.68, "H2": -0.64, "H3": -0.64, "H4": -0.69, "Si5": 0.96, "H6": -0.01, "H7": -0.64, "H8": -0.66, "I9": -0.02}, "work_function_eV": {"clean": 4.4, "with_it": 4.31}, "d_band_centre_of_the_bonded_atoms_when_clean_eV": 1.39, "largest_move_of_a_slab_atom_Å": 0.14, "wavenumbers_cm-1": "266i 27 52 75 80 91 152 171 227 270 301 387 405 432 567 629 714 785 884 976 1110 1558 1727 1912 2006 2104 2129", "structure_Å": "Si1 0.00 0.00 2.64; H2 1.08 -0.06 3.69; H3 -1.25 -0.59 3.23; H4 0.52 -1.13 1.72; Si5 0.11 2.15 1.64; H6 2.57 2.25 2.30; H7 0.51 3.01 2.82; H8 -1.42 2.62 1.62; I9 4.19 2.51 2.65; Hf(s) 0.63 -1.29 -0.36; Hf(s) 1.24 2.00 -0.85; Hf(s) -1.70 3.33 -0.33; Hf(s) 4.59 2.23 -0.35"}}, "run_times": ["a search for a fragment's poses with the learned potential PET-MAD (56 atoms): 236 s on 16 vCPUs (AMD EPYC).", "a search for a step's saddles with the learned potential PET-MAD, 2 runs (57 atoms): 637 to 1,622 s each on 16 vCPUs (AMD EPYC, Intel Xeon).", "rev-vdW-DF2 search for a saddle and its ends in our DFT code, with the learned potential PET-MAD choosing the steps, 3 runs (57 atoms): 219 to 536 s each on 16 vCPUs (AMD EPYC, Intel Xeon).", "rev-vdW-DF2 relaxation of a slab in our DFT code (48 atoms): 69 s on 16 vCPUs (Intel Xeon).", "rev-vdW-DF2 single point on a slab in our DFT code, with a search for lower electronic states, 3 runs (48 to 57 atoms): 25 to 248 s each on 16 vCPUs (AMD EPYC, Intel Xeon).", "r²SCAN+rVV10 single point on a slab in our DFT code, with a search for lower electronic states, 2 runs (48 to 57 atoms): 90 to 320 s each on 16 vCPUs (AMD EPYC, Intel Xeon).", "optB88-vdW single point on a slab in our DFT code, with a search for lower electronic states, 2 runs (48 to 57 atoms): 50 to 64 s each on 16 vCPUs (AMD EPYC).", "RPBE single point on a slab in our DFT code, with a search for lower electronic states, 2 runs (48 to 57 atoms): 24 to 35 s each on 16 vCPUs (AMD EPYC).", "searches for saddles and their ends with a learned potential, and not DFT (57 atoms): 30 s on one shared H100.", "rev-vdW-DF2 force constants of an adsorbate by finite differences in our DFT code, 2 runs (57 atoms): 264 to 495 s each on 16 vCPUs (AMD EPYC, Intel Xeon)."]}